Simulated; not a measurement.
{"formula": "Na2ZrCl6", "space_group": "R-3", "property": "effective masses", "method": {"name": "r²SCAN+rVV10 without spin–orbit coupling or phonons, as the bare bands' conductivity masses, averaged over each edge's carriers at 300 K", "program": "The DFT code and BoltzTraP2 26.3.1"}, "notes": ["A carrier's mass is the harmonic mean over directions.", "The distance to the next band is the least at one k-point, among the states within 0.1 eV of the edge.", "Coordinates of k are in the reciprocal axes of the conventional cell.", "The remaining notes are on the crystal's structure and ground state.", "The gap of a halide in r²SCAN+rVV10 is typically 25 to 35% too narrow, by our tests."], "caution": "Some of these results are doubtful; see the notes after them.", "values": {"electron_mass_mₑ": 6.7, "electron_masses_by_direction_mₑ": {"in the ab plane": 4.8, "along c": 32}, "electron_density_of_states_mass_mₑ": 13, "effective_density_of_conduction_states_at_300_K_per_cm3": 1.2e+21, "conduction_bottom_at": "zone-boundary point k = (0.5, 0, 0.5)", "distance_to_the_next_conduction_band_eV": 0.0, "hole_mass_mₑ": 1.8, "hole_masses_by_direction_mₑ": {"in the ab plane": 3.8, "along c": 0.84}, "hole_density_of_states_mass_mₑ": 2.2, "effective_density_of_valence_states_at_300_K_per_cm3": 8.3e+19, "valence_top_at": "Γ", "distance_to_the_next_valence_band_eV": 0.15}, "structure": {"cell": {"a": 6.793, "c": 17.24}, "sites": [["Na", "6c", 0, 0, 0.3252], ["Zr", "3a", 0, 0, 0], ["Cl", "18f", -0.0149, 0.2922, 0.9179]], "relaxed_in": "r²SCAN+rVV10", "starting_structure": "a calculated one, made by putting other elements into a structure from the Materials Project or the Crystallography Open Database and relaxing it with the learned potential PET-OMat"}, "ground_state": {"method": "r²SCAN+rVV10", "program": "dft", "energy_above_hull_meV_per_atom": 0, "magnetic_order": "none"}, "notes_on_the_results": {"on_the_method": {"known_error": "We have no test on bands as narrow as its electrons', whose masses depend strongly on the functional, and whose real carriers often hop as small polarons, while in our tests the holes' masses of nine semiconductors were 13% off HSE06's."}}, "run_times": {"this_property": ["r²SCAN+rVV10 single point with band energies (9 atoms, 50 k-points, bands at 40 k-points): 10 s on 4 vCPUs (Intel Xeon).", "r²SCAN+rVV10 single point with band energies, 4 runs (9 atoms, 50 k-points): from 10 s (bands at 288 k-points) to 22 s (bands at 320 k-points) on 16 vCPUs (Intel Xeon), summing to 57 s.", "BoltzTraP2, band interpolation and Boltzmann transport (9 atoms, 8 bands, 501 irreducible k-points): 6 s on 4 vCPUs (AMD EPYC).", "Together these used 16 vCPU-minutes."]}}